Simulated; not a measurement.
{"series": "HI* → H* + I* on tetragonal WSi₂(112)", "what_changes": "the layer that covers the face", "about": "These values are gathered from the members' own records, and the series may have further members that aren't given here. A pair of members is compared in the methods that have both. The methods disagree on it if two put it in opposite orders, each by more than any stated margin, and it's otherwise too close to tell if one is within that margin. Signs are counted likewise. A percentage is null where the mean size is within the margin. Agreement between methods doesn't show that they're right.", "quantities": [{"quantity": "the top above the free molecule, in eV", "methods_and_checks": ["Plane-wave PAW DFT. rev-vdW-DF2 made the structures and vibrations, from starts that learned potentials proposed, and r²SCAN+rVV10, optB88-vdW and RPBE are single points on those structures. optB88-vdW is close kin to rev-vdW-DF2, so their agreement shows little. RPBE has no dispersion, so it binds large fragments too weakly, to the slab and to each other. A star marks what is adsorbed. Energies are electronic, with no zero-point energy unless they say so. PET-MAD ran with D3 dispersion. A covered cell keeps its whole layer, and no barrier to getting through that is counted. Against 15 barriers of small molecules on Ru, Rh, Ir and NiAl, derived from measurements (three are those of functionals that match molecular beams, one of them RPBE), the mean absolute error was 0.41 eV (46% of the mean size) in rev-vdW-DF2, 0.50 (55%) in r²SCAN+rVV10, 0.35 (39%) in optB88-vdW and 0.16 (18%) in RPBE. On average rev-vdW-DF2 put the 7 from the gas 0.56 eV (77%) too low, the 5 splittings on the surface 0.29 eV (31%) too low and the 3 recombinations 0.28 eV (22%) too high. In rev-vdW-DF2, 29 differences between them of over 0.2 eV (0.87 on average) were 58% off, and 86% had the right sign. So rev-vdW-DF2 missed our pass mark (0.2 eV and 25%, with differences under 50% off and 85% right in sign). RPBE met it. Trends between faces are barely tested. No measured case had a halogen, a precursor or a large ligand, or was on Mo or a silicide. That check is of clean faces. Among spectators only two values were checked, water's binding among O on Ru and CO's barrier to burning among O on Rh (with 0.44 of a layer, against the measured 0.5), and the mean absolute error was 0.18 eV (20% of the mean size) in rev-vdW-DF2, 0.33 (37%) in r²SCAN+rVV10, 0.18 (21%) in optB88-vdW and 0.27 (30%) in RPBE. These are too few for a pass."], "members": [{"member": "none", "rev-vdW-DF2": -0.34, "r²SCAN+rVV10": -0.38, "optB88-vdW": -0.33, "RPBE": 0.11}, {"member": "Cl*, 6 in the cell, or 4.8 a nm²", "note": "Its own record lists doubts.", "rev-vdW-DF2": 0.16, "r²SCAN+rVV10": 0.19, "optB88-vdW": 0.16, "RPBE": 1.01}, {"member": "I*, 8 in the cell, or 6.4 a nm²", "note": "Its own record lists doubts.", "rev-vdW-DF2": 0.31, "r²SCAN+rVV10": 0.34, "optB88-vdW": 0.28, "RPBE": 1.32}, {"member": "F*, 18 in the cell, or 14.5 a nm²", "note": "Its own record lists doubts. ", "rev-vdW-DF2": 0.36, "r²SCAN+rVV10": 0.19, "optB88-vdW": 0.33, "RPBE": 1.38}, {"member": "O*, 18 in the cell, or 14.5 a nm²", "note": "Its own record lists doubts. ", "rev-vdW-DF2": 1.58, "r²SCAN+rVV10": 1.66, "optB88-vdW": 1.71, "RPBE": 2.34}], "agreement": {"margin": 0.05, "all methods but RPBE": {"on_each_member's_sign": {"agree": 5, "disagree": 0}, "on_each_pair's_order": {"agree": 8, "disagree": 0, "too_close_to_tell": 2}}, "all methods": {"on_each_member's_sign": {"agree": 4, "disagree": 1}, "on_each_pair's_order": {"agree": 8, "disagree": 1, "too_close_to_tell": 1}}, "r²SCAN+rVV10 against rev-vdW-DF2": {"on_each_member's_sign": {"agree": 5, "disagree": 0}, "on_each_pair's_order": {"agree": 8, "disagree": 0, "too_close_to_tell": 2}, "mean_difference": -0.014, "mean_absolute_difference_as_percent_of_the_mean_size": 12.7, "mean_absolute_difference_in_changes_between_members_as_percent_of_their_mean_size": 14.1}, "optB88-vdW against rev-vdW-DF2": {"on_each_member's_sign": {"agree": 5, "disagree": 0}, "on_each_pair's_order": {"agree": 9, "disagree": 0, "too_close_to_tell": 1}, "mean_difference": 0.016, "mean_absolute_difference_as_percent_of_the_mean_size": 7.3, "mean_absolute_difference_in_changes_between_members_as_percent_of_their_mean_size": 8.9}, "RPBE against rev-vdW-DF2": {"on_each_member's_sign": {"agree": 4, "disagree": 1}, "on_each_pair's_order": {"agree": 9, "disagree": 0, "too_close_to_tell": 1}, "mean_difference": 0.818, "mean_absolute_difference_as_percent_of_the_mean_size": 148.7, "mean_absolute_difference_in_changes_between_members_as_percent_of_their_mean_size": 34.4}}}]}